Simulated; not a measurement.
{"formula": "PbSe", "space_group": "Fm-3m", "property": "core-level binding energy in X-ray photoemission", "of": {"line": "Se 3d5/2"}, "method": {"name": "HSE06 without the valence electrons' spin–orbit coupling, with a core electron taken out of one atom in a supercell of 32 atoms, and the valence electrons relaxed (ΔSCF)", "program": "dft", "known_error": "In our tests without moments, this calculation in HSE06 put 15 measured lines of elements past Ti too low by 0.4 to 2.8 eV, so only differences between one element's crystals should be set against measurements."}, "notes": ["The hole leaves the supercell charged. The DFT code adds 0.12 eV for its periodic images, with the electrons' permittivity of 17.6 that it gives in r²SCAN.", "Counted from the valence band's top, an energy tells as much of that top as of the atom's charge, and a spectrum that is counted from the Fermi level would lie higher.", "The energies are the calculation's own, with no measured line to set their scale. In the supercell, the DFT code's search for a lower state of the electrons was off. Satellites, vibrations and surfaces are left out.", "The remaining notes are on the crystal's structure and ground state.", "Without spin–orbit coupling, the gap in r²SCAN+rVV10 of a compound of Pb, Bi or Po can be far wider than the real one, as it is in PbTe and Bi₂Te₃.", "With spin–orbit coupling a gap in r²SCAN+rVV10 is usually too narrow, so it needn't be nearer the real one than the gap without."], "values": {"binding_energy_from_the_valence_band_top_eV": 52.62, "counted_from": "the valence band's top"}, "structure": {"cell": {"a": 6.14}, "sites": [["Pb", "4a", 0, 0, 0], ["Se", "4b", 0.5, 0.5, 0.5]], "relaxed_in": "r²SCAN+rVV10", "starting_structure": "a measured one from the Crystallography Open Database"}, "ground_state": {"method": "r²SCAN+rVV10", "program": "dft", "energy_above_hull_meV_per_atom": 0, "magnetic_order": "none"}, "notes_on_the_results": {"notes": ["The same calculation in plain r²SCAN gives 53.74 eV. Part of that difference is the core's own, and alike in all of the element's crystals.", "The remaining notes are on the crystal's structure and ground state.", "An estimate puts this formula's other structure higher. It rests on a stored DFT result in the DFT code's r²SCAN+rVV10."]}, "run_times": {"this_property": ["HSE06 single point (2 atoms, 128 k-points): 7 s on 16 vCPUs (AMD EPYC).", "r²SCAN DFPT permittivity and Born charges with their ground state (2 atoms, 8×8×8 k-mesh, 8×8×8 k-mesh for the density and further k-points of its own for the field's response): 22 s on 4 vCPUs (AMD EPYC).", "pydefect, image-charge correction: 1 s on 4 vCPUs (AMD EPYC).", "HSE06 ΔSCF core-level binding energy from a ground state and a spin-polarised core-hole run (32 atoms, 2×2×2 k-mesh): 9.3 min on 16 vCPUs (AMD EPYC).", "r²SCAN+rVV10 single point (2 atoms, 128 k-points): 6 s on 4 vCPUs (AMD EPYC).", "r²SCAN single point (2 atoms, 128 k-points): 4 s on 4 vCPUs (AMD EPYC).", "r²SCAN ΔSCF core-level binding energy from a ground state and a spin-polarised core-hole run (32 atoms, 2×2×2 k-mesh): 24 s on 16 vCPUs (AMD EPYC).", "Together these used 2.7 vCPU-hours."]}}